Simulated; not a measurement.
{"formula": "V8WMo4", "space_group": "Cm", "property": "plasma frequency and Fermi velocity", "method": {"name": "r²SCAN", "program": "The DFT code and BoltzTraP2 26.3.1", "known_error": "In our tests on 28 metals, its plasma frequencies missed the measured ones by 13% in the median and were mostly too high, most of all in the magnets Fe and FeSn, at 1.7 and 2.6 times the measured."}, "notes": ["BoltzTraP2 interpolated the bands from 6436 irreducible k-points. The sums over the Fermi surface are at 300 K, without spin–orbit coupling. The plasma frequency is Drude's, unscreened. All electrons are taken to have one mean free path λ, which isn't calculated. Correlations that make electrons heavier are left out."], "structure": {"cell": {"a": 32.282, "b": 4.36, "c": 2.637, "beta": 94.17}, "sites": [["V", "2a", 0, 0, 0], ["V", "2a", 0.0736, 0, 0.4167], ["V", "2a", 0.2302, 0, 0.1282], ["V", "2a", 0.3819, 0, 0.9041], ["V", "2a", 0.5358, 0, 0.6695], ["V", "2a", 0.6932, 0, 0.6155], ["V", "2a", 0.7687, 0, 0.8236], ["V", "2a", 0.8438, 0, 0.222], ["W", "2a", 0.9207, 0, 0.6011], ["Mo", "2a", 0.154, 0, 0.2963], ["Mo", "2a", 0.3063, 0, 0.5266], ["Mo", "2a", 0.4609, 0, 0.3043], ["Mo", "2a", 0.6129, 0, 0.9712]], "relaxed_in": "r²SCAN", "starting_structure": "a calculated one from the Alexandria database"}, "values": {"plasma_frequency_eV": 3.43, "rms_fermi_velocity_1e5_m_per_s": 2.64, "resistivity_times_mean_free_path_1e-16_ohm_m2": 12.6, "lowest_plasma_frequency_eV": 2.67, "highest_plasma_frequency_eV": 4.48, "resistivity_times_mean_free_path_along_best_axis_1e-16_ohm_m2": 8.08, "resistivity_times_mean_free_path_along_worst_axis_1e-16_ohm_m2": 21.8}, "ground_state": {"method": "r²SCAN", "program": "dft", "energy_above_hull_meV_per_atom": 76, "magnetic_order": "none"}, "notes_on_the_results": {"notes": ["The plasma frequency is 4.48 eV at 2° from c, 2.86 along b and 2.67 at 2° from the normal to the bc plane, with a root mean square of 3.43. On their own k-mesh, these sums have 0.92 states per eV and atom at the Fermi level.", "The resistivity times λ is 8.08 × 10⁻¹⁶ Ω m² along c, 14.7 along b and 21.8 normal to the bc plane, with a harmonic mean of 12.6."]}, "run_times": {"this_property": ["r²SCAN single point with band energies, 17 runs (13 atoms, 240 k-points): from 18 s (bands at 115 k-points) to 61 s (bands at 920 k-points) on 16 vCPUs, summing to 13 min.", "BoltzTraP2, band interpolation and Boltzmann transport, 4 runs (13 atoms, 13 bands): from 5 s (305 irreducible k-points) to 28 s (2,269 irreducible k-points) on 4 vCPUs (AMD EPYC), summing to 48 s.", "BoltzTraP2, band interpolation and Boltzmann transport (13 atoms, 13 bands, 6,436 irreducible k-points): 1.7 min on 32 vCPUs (Intel Xeon).", "Together these used 4.4 vCPU-hours."]}}